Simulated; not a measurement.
{"formula": "Gd3Ru2Ge3", "space_group": "Cmcm", "property": "Mössbauer parameters", "of": {"nucleus": "155Gd"}, "method": {"name": "r²SCAN", "program": "dft", "known_error": "In our tests its isomer shifts missed 17 measured ones by 0.02 mm/s on average, of a range of 0.7."}, "notes": ["The parameters are for atoms at rest. Velocities are for the γ ray of 86.5 keV. The coupling is eQVzz, for the ground level's tabulated quadrupole moment Q of +1270 mb (Stone, IAEA, INDC(NDS)-0833, 2021). A site's number counts its element's sites in the structure's order.", "The isomer shift is against a source in SmPd₃, from the density at the nucleus by a straight line that is fitted to the measured shifts of 17 sites. Thirteen of those sites are in closely related silicides, and none is in an oxide. In our tests on three metals, Vzz was 0.4 to 1.6 times the measured one.", "Spin–orbit coupling is left out, which can move the gradients at and beside Gd. In our tests it moved some heavy elements' by next to nothing, and Bi's in Bi₂Se₃ by over half.", "The gradients are those of the magnetic state, whose order, uneven filling of the orbitals or slight distortion can give a site a gradient or an asymmetry that the structure's symmetry forbids.", "Where the asymmetry is near 1, the signs and Vzz's axis say little.", "The remaining notes are on the crystal's structure and ground state.", "r²SCAN can choose the wrong magnetic order in a metal."], "caution": "The crystal's structure or ground state is in some doubt; see the notes after the results.", "structure": {"cell": {"a": 4.257, "b": 10.973, "c": 14.056}, "sites": [["Gd", "4c", 0, 0.1414, 0.25], ["Gd", "8f", 0, 0.4205, 0.1136], ["Ru", "8f", 0, 0.2848, 0.5811], ["Ge", "4c", 0, 0.8294, 0.25], ["Ge", "8f", 0, 0.1193, 0.0404]], "relaxed_in": "r²SCAN", "starting_structure": "a calculated one from the Open Quantum Materials Database"}, "values": {"sites": {"Gd1": {"isomer_shift_mm_per_s": 0.41, "quadrupole_coupling_mm_per_s": 5.15, "Vzz_1e21_V_per_m2": 11.7, "asymmetry": 0.94, "Vzz_axis": "along b"}, "Gd2": {"isomer_shift_mm_per_s": 0.39, "quadrupole_coupling_mm_per_s": -3.14, "Vzz_1e21_V_per_m2": -7.13, "asymmetry": 0.28, "Vzz_axis": "at 79° to its shortest bond (to Ge)"}}, "mean_isomer_shift_mm_per_s": 0.4}, "ground_state": {"method": "r²SCAN", "program": "dft", "energy_above_hull_meV_per_atom": 14, "magnetic_order": "antiferromagnetic", "kind_of_order_is_decided_in_this_method": false}, "notes_on_the_results": {"notes": ["No hyperfine field is given, since in our tests at Eu and Gd its contact part was 3 to 8 times the whole measured field.", "The remaining notes are on the crystal's structure and ground state.", "The magnetic order is undecided, since the lowest states are too close to rank with confidence."]}, "run_times": {"this_property": ["r²SCAN single point with electric field gradients (32 atoms, 162 k-points, spin-polarised): 13 min on 16 vCPUs (AMD EPYC).", "r²SCAN single point with electric field gradients (32 atoms, 84 k-points, spin-polarised): 23 min on 32 vCPUs (Intel Xeon).", "Together these used 16 vCPU-hours."]}}